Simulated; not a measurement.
{"formula": "La3Au4Ga7", "space_group": "C2/m", "property": "Mössbauer parameters", "of": {"nucleus": "197Au"}, "method": {"name": "r²SCAN", "program": "dft", "known_error": "Those of linear gold(I) were 11 to 38% too small, and those of square-planar gold(III) up to 1.9 mm/s off, most of all where the measured one is near zero."}, "notes": ["Spin–orbit coupling is left out, which can move the gradients at and beside Au. In our tests it moved some heavy elements' by next to nothing, and Bi's in Bi₂Se₃ by over half.", "The line was fitted to shifts from −1.47 to +2.45 mm/s, so one outside that range may be further off."], "structure": {"cell": {"a": 16.507, "b": 4.486, "c": 9.749, "beta": 126.42}, "sites": [["La", "2a", 0, 0, 0], ["La", "4i", 0.3144, 0, 0.312], ["Au", "4i", 0.137, 0, 0.4071], ["Au", "4i", 0.347, 0, 0.981], ["Ga", "2c", 0, 0, 0.5], ["Ga", "4i", 0.1531, 0, 0.8793], ["Ga", "4i", 0.33, 0, 0.6974], ["Ga", "4i", 0.494, 0, 0.7084]], "relaxed_in": "r²SCAN", "starting_structure": "a guess, made by putting other elements into a known structure and scaling its cell"}, "values": {"sites": {"Au1": {"isomer_shift_mm_per_s": null, "quadrupole_splitting_mm_per_s": 1.33, "Vzz_1e21_V_per_m2": 12.6, "asymmetry": 0.08, "Vzz_axis": "at 70° to its shortest bond (to Ga)"}, "Au2": {"isomer_shift_mm_per_s": null, "quadrupole_splitting_mm_per_s": 0.53, "Vzz_1e21_V_per_m2": 4.97, "asymmetry": 0.18, "Vzz_axis": "towards a neighbouring Ga"}}}, "ground_state": {"method": "r²SCAN", "program": "dft", "energy_above_hull_meV_per_atom": 64, "magnetic_order": "none"}, "notes_on_the_results": {"notes": ["The parameters are for atoms at rest. Velocities are for the γ ray of 77.3 keV. The splitting has the sign of eQVzz, for the ground level's tabulated quadrupole moment Q of +547 mb (Stone, IAEA, INDC(NDS)-0833, 2021). A site's number counts its element's sites in the structure's order.", "At Au1 the isomer shift comes out as +3.99 mm/s.", "At Au2 the isomer shift comes out as +4.25 mm/s.", "By Löwdin's projections in the DFT code, Au1's d orbitals hold 9.54 electrons, and dxy + dx²−y² − (dxz + dyz)/2 − dz² is −0.03, with z along the axis of Vzz; Au2's d orbitals hold 9.50 electrons, and dxy + dx²−y² − (dxz + dyz)/2 − dz² is −0.03, with z along the axis of Vzz. These counts move charge from anions to cations, so they compare only between sites with like neighbours, and to about 0.03 electron. A positive imbalance makes Vzz more positive, but uneven p orbitals, which aren't counted, often outweigh it.", "The isomer shift is against a source in Pt, from the density at the nucleus by a straight line that is fitted to the measured shifts of 12 sites. It misses those by nearly a fifth of their range, so the shift isn't given as a value."]}, "run_times": {"this_property": ["r²SCAN single point with electric field gradients (14 atoms, 675 k-points): 40 s on 16 vCPUs (Intel Xeon).", "r²SCAN single point with electric field gradients on a coarser k-mesh as a check (14 atoms, 324 k-points): 83 s on 4 vCPUs (Intel Xeon).", "r²SCAN single point (14 atoms, 324 k-points): 40 s on 16 vCPUs (Intel Xeon).", "Together these used 27 vCPU-minutes."]}}